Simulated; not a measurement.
{"formula": "ThNAt", "space_group": "P4/nmm", "property": "spin–orbit splittings at the band edges", "method": {"name": "r²SCAN with spin–orbit coupling", "program": "dft", "known_error": "In our tests on 11 semiconductors with no atom heavier than tellurium, r²SCAN's split-off energies were typically 5% under the measured ones (in Carrier and Wei, arXiv:cond-mat/0403409), while its gaps are usually too narrow, and its spin splittings have had only one test against measurement (Sakano et al., arXiv:1205.3005)."}, "notes": ["The bands, and so the gap, were made self-consistent with spin–orbit coupling, with no atom moved.", "The crystal has an inversion, which with time reversal keeps every level twofold, so no band's spins are split.", "The remaining notes are on the crystal's structure and ground state.", "Nearly all the compounds of At from which the hull is built are copies of like elements' compounds, so a missing competing phase is likelier than usual.", "Spin–orbit coupling, left out unless a result names it, is strong in At. In our r²SCAN tests it raised four astatides' formation energies by 0.2 eV per At atom, lowered KAtF₄'s by as much, and narrowed the astatides' gaps by up to 0.9 eV.", "The gap in r²SCAN+rVV10 is typically 20 to 30% too narrow, by our tests.", "With spin–orbit coupling a gap in r²SCAN+rVV10 is usually too narrow, so it needn't be nearer the real one than the gap without."], "values": {"r²SCAN_gap_without_the_coupling_eV": 2.93, "r²SCAN_gap_with_the_coupling_eV": 2.21, "valence_top_at": "Γ", "conduction_bottom_at": "Γ", "valence_spin_splitting_meV": 0, "valence_spin_splitting_coefficient_α_eV_Å": 0, "conduction_spin_splitting_meV": 0, "conduction_spin_splitting_coefficient_α_eV_Å": 0}, "structure": {"origin_choice": 2, "cell": {"a": 4.134, "c": 9.618}, "sites": [["Th", "2c", 0.25, 0.25, 0.1169], ["N", "2a", 0.75, 0.25, 0], ["At", "2c", 0.25, 0.25, 0.6655]], "relaxed_in": "r²SCAN+rVV10", "starting_structure": "a guess, made by putting other elements into another crystal's structure, with its cell estimated from like compounds, by learned potentials and a fit to DFT's volumes"}, "ground_state": {"method": "r²SCAN+rVV10", "program": "dft", "energy_above_hull_meV_per_atom": 0, "magnetic_order": "none"}, "notes_on_the_results": {"notes": ["Without the coupling, neither edge is a threefold level that lies clear of the other bands, so no split-off energy is given."]}, "run_times": {"this_property": ["r²SCAN single point, 2 runs (6 atoms): 8 s (64 k-points) and 22 s (256 k-points) on 4 vCPUs (Intel Xeon).", "r²SCAN single point with band energies, 2 runs (6 atoms, 64 k-points): 6 s (bands at 3 k-points) and 16 s (bands at 58 k-points) on 4 vCPUs (Intel Xeon).", "r²SCAN+SOC single point with band energies (6 atoms, 64 k-points, with a search for the band edges over many further k-points): 55 s on 16 vCPUs (Intel Xeon).", "Together these used 18 vCPU-minutes."]}}